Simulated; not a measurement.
{"formula": "In2Ge2O7", "space_group": "C2/m", "property": "core-level binding energy in X-ray photoemission", "of": {"line": "Ge 3d5/2"}, "method": {"name": "HSE06 without the valence electrons' spin–orbit coupling, with a core electron taken out of one atom in a supercell of 55 atoms, and the valence electrons relaxed (ΔSCF)", "program": "dft", "known_error": "In our tests without moments, this calculation in HSE06 put 15 measured lines of elements past Ti too low by 0.4 to 2.8 eV, so only differences between one element's crystals should be set against measurements."}, "notes": ["The hole leaves the supercell charged. The DFT code adds 0.65 eV for its periodic images, with the electrons' permittivity of 3.5 to 3.7 that it gives in r²SCAN.", "Counted from the valence band's top, an energy tells as much of that top as of the atom's charge, and a spectrum that is counted from the Fermi level would lie higher.", "The energies are the calculation's own, with no measured line to set their scale. In the supercell, the DFT code's search for a lower state of the electrons was off. Satellites, vibrations and surfaces are left out.", "The remaining notes are on the crystal's structure and ground state.", "The gap in r²SCAN is typically 20 to 30% too narrow, by our tests."], "structure": {"cell": {"a": 6.701, "b": 8.823, "c": 4.944, "beta": 102.48}, "sites": [["In", "4g", 0, 0.3072, 0], ["Ge", "4i", 0.2338, 0, 0.407], ["O", "2c", 0, 0, 0.5], ["O", "4i", 0.4087, 0, 0.7269], ["O", "8j", 0.2399, 0.1654, 0.2116]], "relaxed_in": "r²SCAN", "starting_structure": "a measured one from the Crystallography Open Database"}, "values": {"binding_energy_from_the_valence_band_top_eV": 28.03, "counted_from": "the valence band's top"}, "ground_state": {"method": "r²SCAN", "program": "dft", "energy_above_hull_meV_per_atom": 0, "magnetic_order": "none"}, "notes_on_the_results": {"notes": ["The same calculation in plain r²SCAN gives 29.67 eV. Part of that difference is the core's own, and alike in all of the element's crystals."]}, "run_times": {"this_property": ["HSE06 single point (11 atoms, 30 k-points): 7 s on 16 vCPUs (AMD EPYC).", "r²SCAN DFPT permittivity and Born charges with their ground state (11 atoms, 144 k-points, 144-point k-mesh for the density and further k-points of its own for the field's response): 23 s on 16 vCPUs (AMD EPYC).", "pydefect, image-charge correction: 2 s on 4 vCPUs (Intel Xeon).", "HSE06 ΔSCF core-level binding energy from a ground state and a spin-polarised core-hole run (55 atoms, 6 k-points): 20 min on 16 vCPUs (AMD EPYC).", "r²SCAN single point (11 atoms, 30 k-points): 5 s on 4 vCPUs (AMD EPYC).", "r²SCAN ΔSCF core-level binding energy from a ground state and a spin-polarised core-hole run (55 atoms, 6 k-points): 51 s on 16 vCPUs (AMD EPYC).", "Together these used 5.6 vCPU-hours."]}}